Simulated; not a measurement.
{"material": "Cu on diamond(110)", "family": "contacts to diamond", "design": {"semiconductor": "diamond", "face": "(110)", "contact": "Cu", "termination": null}, "name": "Cu on diamond(110)", "semiconductor": "diamond", "semiconductor_face": "(110)", "contact": "Cu", "contact_structure": "fcc", "contact_space_group": "Fm-3m", "spin": "none, so any magnetic order is left out", "terminating_element": null, "segregated_element": null, "method": "Periodic cells of alternating semiconductor and contact, each with two interfaces and its own orientation of the contact, which takes the strain. The learned potential PET-MAD chose each cell's endings and arrangement. Our DFT code then relaxed all but the semiconductor's middle in r²SCAN (PAW, 480 eV). A barrier joins r²SCAN's Fermi level to the bulk's HSE06 band edges through the electrostatic potential in that middle, with spin–orbit coupling in the valence edge. It and the interface energy are means of the cell's two interfaces. The interface energy is against the bulk semiconductor and the strained contact, whose strain energy is the learned potential's, at the chemical potentials given, and against the pure element for any added atoms. A relaxation has settled once its forces are under 0.12 eV/Å and the next step promises under 0.03 eV, or once they are under 0.35 eV/Å and two steps have gained under 0.03 eV.", "check_against_measurements": {"summary": "This method failed its comparison with measurements on such contacts. Against published hole barriers of 38 contacts on bare or terminated diamond, it was 0.62 eV off (root mean square), and 0.31 eV too high on average. The difference between two contacts or terminations was 0.66 eV off, which ties with the 0.67 eV of predicting none. Compounds and interface energies are unchecked. That comparison came before terminated faces were made to keep their order, and a rerun of most of those cases was no better. The calculated gap is 5.30 eV, against a measured 5.47 (as quoted by Baumann and Nemanich, Journal of Applied Physics 83, 2072, 1998). So these values are this method's, and aren't known to be a real contact's.", "properties": {}}, "notes": ["with one cell, the barrier is that of the arrangement found, and another search could give a different one", "every interface is clean and at 0 K; the search lets the outer 3 to 4 Å of each crystal mix, which for a reactive metal can take up most or all of the contact, as that may be only 11 Å thick", "the search is short and can miss the lowest arrangement, and the barriers have no image lowering or band bending", "the k-mesh is shifted to leave out the zone's centre, so states at a band's very edge aren't sampled; a negative barrier means that the Fermi level lies in the band, and its size is rough", "VASP supplied the band edges' small steps from the k-mesh to the true extrema, and the spin–orbit shift"], "electron_barrier_eV": 4.06, "hole_barrier_eV": 1.24, "hse06_band_gap_eV": 5.3, "interface_energy_J_per_m2": 4.51, "values_are": "means over the cells", "cells_without_a_result": 0, "barrier_standard_error_eV": 0.14, "barrier_standard_error_is": "from the 0.14 eV by which such a contact's cells usually scatter", "chemical_potentials_against_the_elements_eV": {"C": 0.0, "Cu": 0.0}, "cells": [{"contact_face": "(110)", "contact_strains_percent": [-0.4, -0.4], "area_angstrom2": 26.9, "formula": "C72Cu30", "electron_barrier_eV": 4.06, "hole_barrier_eV": 1.24, "interface_energy_J_per_m2": 4.51, "k_mesh": [6, 4, 1], "largest_force_eV_per_angstrom": 0.326, "relaxation_settled": true, "thickest_mixed_layer_angstrom": 0.0, "contact_atoms": 30, "contact_atoms_over_3.6_angstrom_from_the_semiconductors": 18, "structure_from_the_learned_potential": {"lattice_angstrom": [[2.518, 3.561, 0.0], [-5.035, 3.561, 0.0], [1.231, 0.362, 28.143]], "species": ["Cu", "Cu", "Cu", "Cu", "Cu", "Cu", "Cu", "Cu", "Cu", "C", "C", "C", "C", "C", "C", "C", "C", "C", "C", "C", "C", "C", "C", "C", "C", "C", "C", "C", "C", "C", "C", "C", "C", "C", "C", "C", "C", "C", "C", "C", "C", "C", "C", "C", "C", "C", "C", "C", "C", "C", "C", "C", "C", "C", "C", "C", "C", "C", "C", "C", "C", "C", "C", "C", "C", "C", "C", "C", "C", "C", "C", "C", "C", "C", "C", "C", "C", "C", "C", "C", "C", "Cu", "Cu", "Cu", "Cu", "Cu", "Cu", "Cu", "Cu", "Cu", "Cu", "Cu", "Cu", "Cu", "Cu", "Cu", "Cu", "Cu", "Cu", "Cu", "Cu", "Cu"], "cartesian_positions_angstrom": [[1.263, 3.818, -10.886], [-3.773, 3.818, -10.886], [-1.255, 3.818, -10.886], [-2.516, 5.604, -9.637], [0.001, 2.043, -9.637], [-2.516, 2.044, -9.637], [1.256, 3.858, -8.34], [-3.779, 3.858, -8.34], [-1.261, 3.859, -8.339], [-1.258, 1.803, -6.933], [1.261, 1.803, -6.933], [-1.258, 5.366, -6.93], [-2.515, 2.631, -6.917], [0.002, 2.631, -6.912], [-2.518, 6.194, -6.916], [-2.517, 3.573, -5.673], [0.002, 3.574, -5.67], [-1.258, 4.438, -5.667], [1.258, 4.441, -5.668], [-3.775, 4.44, -5.669], [0.0, 0.016, -5.672], [-2.518, 2.668, -4.404], [0.0, 2.668, -4.405], [-1.258, 5.34, -4.405], [-2.517, 6.229, -4.405], [1.261, 1.778, -4.406], [-1.259, 1.781, -4.407], [-2.518, 3.561, -3.147], [-1.259, 4.451, -3.147], [-2.518, 7.121, -3.147], [-3.777, 4.451, -3.147], [0.0, 3.561, -3.147], [-1.259, 0.89, -3.147], [-1.259, 5.341, -1.888], [-2.518, 2.67, -1.888], [-3.777, 5.341, -1.888], [-2.518, 6.231, -1.888], [-1.259, 1.78, -1.888], [0.0, 2.67, -1.888], [-2.518, 3.561, -0.629], [-1.259, 4.451, -0.629], [-2.518, 7.121, -0.629], [-3.777, 4.451, -0.629], [0.0, 3.561, -0.629], [1.259, 4.451, -0.629], [-1.259, 5.341, 0.629], [-2.518, 2.67, 0.629], [-3.777, 5.341, 0.629], [-2.518, 6.231, 0.629], [-1.259, 1.78, 0.629], [0.0, 2.67, 0.629], [-2.518, 3.561, 1.888], [-1.259, 4.451, 1.888], [-2.518, 7.121, 1.888], [-3.777, 4.451, 1.888], [0.0, 3.561, 1.888], [1.259, 4.451, 1.888], [-1.259, 5.341, 3.147], [-2.518, 2.67, 3.147], [-3.777, 5.341, 3.147], [-2.518, 6.231, 3.147], [-1.259, 1.78, 3.147], [0.0, 2.67, 3.147], [-2.518, 3.562, 4.409], [-3.775, 4.45, 4.409], [-0.002, 3.562, 4.406], [1.258, 4.446, 4.407], [-1.259, 4.448, 4.407], [0.002, 0.001, 4.409], [-1.26, 5.346, 5.67], [1.26, 1.794, 5.666], [-2.516, 6.216, 5.673], [-1.261, 1.792, 5.665], [-0.002, 2.661, 5.671], [-2.52, 2.654, 5.669], [-2.52, 3.589, 6.91], [0.001, 0.034, 6.914], [-0.0, 3.594, 6.916], [-1.262, 4.416, 6.931], [-3.775, 4.422, 6.928], [1.258, 4.42, 6.928], [1.257, 2.362, 8.342], [-1.261, 2.361, 8.342], [-1.261, 5.922, 8.342], [-0.004, 4.179, 9.638], [-2.522, 4.179, 9.638], [-0.004, 0.618, 9.638], [1.252, 2.404, 10.889], [-1.265, 2.404, 10.889], [-1.265, 5.965, 10.889], [-0.01, 0.623, 12.174], [-2.528, 4.184, 12.174], [-0.01, 4.184, 12.174], [1.245, 2.402, 13.436], [-1.273, 5.963, 13.436], [-1.273, 2.402, 13.436], [-0.017, 0.622, 14.71], [-2.535, 4.182, 14.71], [-0.017, 4.182, 14.71], [1.238, 2.401, 15.971], [-1.279, 5.962, 15.971], [-1.279, 2.401, 15.971]]}, "structure_relaxed_in_r2scan": {"lattice_angstrom": [[2.518, 3.561, 0.0], [-5.035, 3.561, 0.0], [1.26, 0.391, 28.232]], "species": ["Cu", "Cu", "Cu", "Cu", "Cu", "Cu", "Cu", "Cu", "Cu", "C", "C", "C", "C", "C", "C", "C", "C", "C", "C", "C", "C", "C", "C", "C", "C", "C", "C", "C", "C", "C", "C", "C", "C", "C", "C", "C", "C", "C", "C", "C", "C", "C", "C", "C", "C", "C", "C", "C", "C", "C", "C", "C", "C", "C", "C", "C", "C", "C", "C", "C", "C", "C", "C", "C", "C", "C", "C", "C", "C", "C", "C", "C", "C", "C", "C", "C", "C", "C", "C", "C", "C", "Cu", "Cu", "Cu", "Cu", "Cu", "Cu", "Cu", "Cu", "Cu", "Cu", "Cu", "Cu", "Cu", "Cu", "Cu", "Cu", "Cu", "Cu", "Cu", "Cu", "Cu"], "cartesian_positions_angstrom": [[1.249, 3.819, -10.925], [-3.787, 3.819, -10.926], [-1.269, 3.819, -10.926], [-2.528, 5.614, -9.691], [-0.01, 2.053, -9.691], [-2.528, 2.053, -9.691], [1.249, 3.876, -8.363], [-3.787, 3.875, -8.364], [-1.269, 3.875, -8.364], [-1.268, 1.813, -6.916], [1.248, 1.813, -6.92], [-1.27, 5.37, -6.92], [-2.531, 2.631, -6.891], [-0.01, 2.633, -6.897], [-2.528, 6.19, -6.896], [-2.522, 3.571, -5.67], [-0.005, 3.572, -5.677], [-1.263, 4.445, -5.668], [1.255, 4.444, -5.667], [-3.78, 4.444, -5.671], [-0.006, 0.011, -5.679], [-2.522, 2.674, -4.401], [-0.008, 2.674, -4.405], [-1.261, 5.348, -4.405], [-2.52, 6.234, -4.406], [1.254, 1.789, -4.407], [-1.266, 1.788, -4.405], [-2.518, 3.561, -3.147], [-1.259, 4.451, -3.147], [-2.518, 7.121, -3.147], [-3.777, 4.451, -3.147], [0.0, 3.561, -3.147], [-1.259, 0.89, -3.147], [-1.259, 5.341, -1.888], [-2.518, 2.67, -1.888], [-3.777, 5.341, -1.888], [-2.518, 6.231, -1.888], [-1.259, 1.78, -1.888], [0.0, 2.67, -1.888], [-2.518, 3.561, -0.629], [-1.259, 4.451, -0.629], [-2.518, 7.121, -0.629], [-3.777, 4.451, -0.629], [0.0, 3.561, -0.629], [1.259, 4.451, -0.629], [-1.259, 5.341, 0.629], [-2.518, 2.67, 0.629], [-3.777, 5.341, 0.629], [-2.518, 6.231, 0.629], [-1.259, 1.78, 0.629], [0.0, 2.67, 0.629], [-2.518, 3.561, 1.888], [-1.259, 4.451, 1.888], [-2.518, 7.121, 1.888], [-3.777, 4.451, 1.888], [0.0, 3.561, 1.888], [1.259, 4.451, 1.888], [-1.259, 5.341, 3.147], [-2.518, 2.67, 3.147], [-3.777, 5.341, 3.147], [-2.518, 6.231, 3.147], [-1.259, 1.78, 3.147], [0.0, 2.67, 3.147], [-2.51, 3.556, 4.406], [-3.765, 4.448, 4.408], [0.01, 3.555, 4.408], [1.269, 4.446, 4.408], [-1.249, 4.445, 4.409], [0.011, -0.002, 4.404], [-1.252, 5.35, 5.672], [1.268, 1.792, 5.669], [-2.508, 6.219, 5.672], [-1.249, 1.792, 5.668], [0.01, 2.658, 5.678], [-2.509, 2.655, 5.674], [-2.508, 3.594, 6.891], [0.004, 0.036, 6.89], [0.006, 3.595, 6.894], [-1.251, 4.418, 6.917], [-3.77, 4.415, 6.912], [1.262, 4.42, 6.914], [1.26, 2.35, 8.359], [-1.258, 2.351, 8.36], [-1.258, 5.912, 8.359], [-0.001, 4.17, 9.682], [-2.519, 4.17, 9.682], [-0.001, 0.609, 9.682], [1.256, 2.402, 10.916], [-1.262, 2.402, 10.916], [-1.261, 5.963, 10.916], [-0.005, 0.631, 12.217], [-2.523, 4.192, 12.217], [-0.005, 4.192, 12.217], [1.252, 2.414, 13.468], [-1.265, 5.975, 13.468], [-1.266, 2.414, 13.468], [-0.007, 0.635, 14.75], [-2.525, 4.196, 14.75], [-0.007, 4.196, 14.75], [1.251, 2.419, 16.002], [-1.267, 5.98, 16.002], [-1.267, 2.419, 16.002]]}}], "run_times": ["structure search with the learned potential PET-MAD, 3 runs (102 to 154 atoms): 605 to 839 s each on 16 vCPUs (AMD EPYC, Intel Xeon).", "r²SCAN relaxation in our DFT code (102 atoms): 129 s on 16 vCPUs (Intel Xeon).", "r²SCAN single point in our DFT code (102 atoms): 214 s on 16 vCPUs (Intel Xeon)."]}